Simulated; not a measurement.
{"formula": "BaIn2Te4", "space_group": "I4/m", "property": "effective masses", "method": {"name": "r²SCAN+rVV10 without spin–orbit coupling or phonons, as the bare bands' conductivity masses, averaged over each edge's carriers at 300 K", "program": "The DFT code and BoltzTraP2 26.3.1", "known_error": "In our tests against HSE06 with spin–orbit coupling, r²SCAN's mean masses were 8% off for the electrons of 12 semiconductors and 13% off for the holes of nine, which were mostly too light."}, "notes": ["A carrier's mass is the harmonic mean over directions.", "The distance to the next band is the least at one k-point, among the states within 0.1 eV of the edge.", "Spin–orbit coupling on its heavy atoms can change the masses markedly.", "Coordinates of k are in the reciprocal axes of the conventional cell.", "The remaining notes are on the crystal's structure and ground state.", "The gap in r²SCAN+rVV10 is typically 20 to 30% too narrow, by our tests.", "With spin–orbit coupling a gap in r²SCAN+rVV10 is usually too narrow, so it needn't be nearer the real one than the gap without."], "values": {"electron_mass_mₑ": 0.35, "electron_masses_by_direction_mₑ": {"in the ab plane": 0.43, "along c": 0.26}, "electron_density_of_states_mass_mₑ": 0.35, "effective_density_of_conduction_states_at_300_K_per_cm3": 5.3e+18, "conduction_bottom_at": "zone-boundary point k = (1, 0, 0)", "distance_to_the_next_conduction_band_eV": 1.64, "hole_mass_mₑ": 0.63, "hole_masses_by_direction_mₑ": {"in the ab plane": 1.4, "along c": 0.3}, "hole_density_of_states_mass_mₑ": 1.0, "effective_density_of_valence_states_at_300_K_per_cm3": 2.7e+19, "valence_top_at": "Γ", "distance_to_the_next_valence_band_eV": 0.04}, "structure": {"cell": {"a": 8.726, "c": 6.925}, "sites": [["Ba", "2a", 0, 0, 0], ["In", "4d", 0, 0.5, 0.25], ["Te", "8h", 0.2042, 0.3481, 0]], "relaxed_in": "r²SCAN+rVV10", "starting_structure": "a calculated one from the Alexandria database"}, "ground_state": {"method": "r²SCAN+rVV10", "program": "dft", "energy_above_hull_meV_per_atom": 89, "magnetic_order": "none"}, "notes_on_the_results": {"notes": ["The remaining notes are on the crystal's structure and ground state.", "The crystal lies 89 meV per atom above another structure of this formula, one from the Materials Project in space group Cccm."]}, "run_times": {"this_property": ["r²SCAN+rVV10 single point with band energies (7 atoms, 32 k-points, bands at 32 k-points): 14 s on 4 vCPUs (Intel Xeon).", "r²SCAN+rVV10 single point with band energies, 5 runs (7 atoms, 32 k-points): from 8 s (bands at 263 k-points) to 23 s (bands at 320 k-points) on 16 vCPUs (Intel Xeon), summing to 71 s.", "BoltzTraP2, band interpolation and Boltzmann transport (7 atoms, 4 bands, 732 irreducible k-points): 23 s on 4 vCPUs (AMD EPYC).", "Together these used 21 vCPU-minutes."]}}